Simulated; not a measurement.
{"capacitor": "A film of polar (Pca2₁) ZrO₂ (001), 4 cation planes thick, at the polar bulk's lattice, between Ti-ended TiN(111) electrodes", "model": "It's a periodic stack at 0 K, which starts as one domain with abrupt, coherent interfaces, though the search may move their outermost anions. One slab of the electrode joins the film's top to the next image's bottom, which shorts the capacitor. The cell's area is 80.0 Å², each plane has 6 of the film's cations, and the electrodes are strained onto it. Unless a change is named, the film starts stoichiometric, with each face ending in half of a plane of O, one for each outermost cation. Polarisation is counted from the cubic fluorite's, with every O kept between its two planes of cations.", "method": "Plane-wave PAW DFT in VASP 6.6.1 at 520 eV, with 2 irreducible k-points, Gaussian smearing of 0.15 eV and no spin. For each face the learned potential PET-MAD proposed structures, from a basin-hopping search of the registry and the outermost atoms' places, at one orientation of the electrode. Where it found several low ones, they were ranked by three DFT steps each, in a film of 6 cation planes whose middle was held as in the bulk. The whole stack's atoms and its third cell vector were then relaxed in r²SCAN+rVV10, with PET-MAD proposing the steps. Every other method is a single point on that structure. A barrier is the distance from the Fermi level to the film's band edge, extrapolated to its outermost cations along the straight line of the electrostatic potential at its middle's atoms, whose slope is the field. In a polar (001) fluorite that line is fitted with a tail from each face, which falls to 31% a plane, so its field is the one that the middle would have without the faces' distortions. r²SCAN+rVV10's edges are those of a crystal that repeats the film's middle, on a Γ-centred mesh and without spin–orbit coupling. Each other method's edges are those, moved by its difference from r²SCAN+rVV10 in the bulk. r²SCAN+rVV10, PBEsol, LDA and RPBE, whose gaps are too small, are each self-consistent in the whole stack. The values with HSE06's edges keep r²SCAN+rVV10's potential and Fermi level in the stack. The polarisation is the Berry phase of the crystal that repeats the middle, and the displacement field adds the electrons' response to the film's field, by PBEsol's optical permittivity. A layer's offset is null where it lacks a fifth or more of the bulk's anions. A contact is a pair within 1.2 times the sum of its covalent radii, and isn't a bond where anions lie between two metals.", "known_errors": "These ideal interfaces miss our marks against measured ones, which are rough, oxidised and full of defects. Our 52 barriers with HSE06's edges are a mean of 0.6 eV (28%) off, counting three that we couldn't calculate as wholly wrong, and their changes between electrodes 0.47 eV (94%), with 71% of signs right. In GaN the Fermi level always came out too near the valence band, by up to 1.2 eV. In our own tests, HSE06 in the whole stack differed from its edges alone by a mean of 0.15 eV, and by up to 0.7 (25%). An electrode twice as thick moved two stacks' barriers by up to 0.07 eV (3%), and Quantum ESPRESSO matched VASP's PBEsol barriers to a mean of 0.01 eV (under 1%). The barriers' changes on switching also miss our mark. Eight are a mean of 0.7 eV (130%) from measured ones, which is worse than guessing no change. SrRuO₃'s screening length on BaTiO₃ is 2.1 and 3.4 times two measured ones. An electrode twice as thick moved two stacks' changes by 0.05 eV (14 and 10%). Faces of nearly the same energy can have very different barriers, and the search can miss a lower one. Between HfO₂, Hf₀.₅Zr₀.₅O₂ and ZrO₂ on one electrode, beyond the usual shift between those films, 30% of the barriers differed by over 0.25 eV (14% of their mean), and the worst by 2.5 eV, which can reverse the change on switching. So such a difference may come from the face that was found, and not from the film or electrode.", "numerical_checks": "The relaxation took 11 DFT points, and left a largest force of 0.023 eV/Å. A single point with spin ended with moments of up to 0.25 µB, on Ti, and an energy 0.021 eV a cell lower.", "doubts": ["Some of these results are doubtful; see the notes after them."], "the_film's_bulk": {"lattice": "stress-free", "atoms_in_its_cell": 12, "that_cell's_r²SCAN+rVV10_edges_A": [5.269, 5.059, 5.081], "angles_deg": [90.0, 90.0, 90.0], "gaps_eV": {"r²SCAN+rVV10": 4.39, "PBEsol": 3.83, "LDA": 3.79, "RPBE": 3.93, "TASK": 5.1, "HSE06": 5.53}, "the_polar_phase's_r²SCAN+rVV10_polarisation_across_the_film_uC_per_cm2": 54.3, "its_PBEsol_optical_permittivity": 5.43}, "the_electrodes": {"crystal": "rock-salt TiN", "face": "Ti-ended TiN(111)", "r²SCAN+rVV10_bulk_a_b_c_A": [4.222, 4.222, 4.222], "principal_strains_to_fit_the_film_percent": [1.9, 1.7], "atomic_planes": 7, "atoms_in_its_first_plane": {"Ti": 10}}, "polarised_upwards": {"outcome": "Its middle distorted out of its phase, and lies 0.25 Å (rms) from the nearest, the tetragonal one.", "between_the_outermost_cation_planes_A": 7.41, "r²SCAN+rVV10_in_the_middle": {"upward_polarisation_of_its_structure_at_no_field_uC_per_cm2": 25.6, "strain_across_the_film_percent": 0.9}, "r²SCAN+rVV10_cation_planes_from_the_bottom": {"height_A": [0.0, 2.44, 5.07, 7.41], "cations'_offset_above_their_layer's_anions_A": [null, 0.1, 0.16, null], "that_offset_in_the_bulk_A": [0.29, 0.29, 0.29, 0.29], "states_at_the_Fermi_level_per_eV_and_cation": [0.22, 0.026, 0.055, 0.34], "nearest_phase_of_each_pair_of_neighbouring_layers": ["distorted", "distorted", "distorted"], "cations'_mean_Bader_charge_e": [2.14, 2.67, 2.66, 1.98]}, "r²SCAN+rVV10_interfaces": {"bottom": {"outermost_cations_to_the_electrode's_first_plane_A": 2.72, "that_plane's_buckling_A": 0.19, "outermost_non-metals'_heights_beyond_those_cations_A": {"O": [1.38, 1.4, 1.43, 1.49, 1.56, 1.6]}, "contacts_from_the_film_to_the_electrode": [{"pair": "O–Ti", "per_nm2": 22.5, "shortest_and_mean_A": [2.06, 2.16]}, {"pair": "Zr–Ti", "per_nm2": 26.3, "shortest_and_mean_A": [2.87, 3.41]}], "the_film_is_reconstructed_here": "Its atoms under the outermost cations lie up to 0.8 Å from the bulk's sites.", "Bader_charge_of_the_electrode's_nearer_half_e_per_nm2": 5.74, "outermost_non-metals'_mean_Bader_charges_e": {"O": -1.42}, "search": "PET-MAD relaxed 192 structures, and DFT tried 4. In J/m² over the chosen one they had 0.03, 0.00, 0.02, 0.06 in r²SCAN+rVV10, roughly, and -0.03, 0.00, 0.00, 0.08 on PET-MAD."}, "top": {"outermost_cations_to_the_electrode's_first_plane_A": 2.63, "that_plane's_buckling_A": 0.25, "outermost_non-metals'_heights_beyond_those_cations_A": {"O": [1.3, 1.31, 1.35, 1.36, 1.48, 1.49]}, "contacts_from_the_film_to_the_electrode": [{"pair": "O–Ti", "per_nm2": 22.5, "shortest_and_mean_A": [2.03, 2.16]}, {"pair": "Zr–Ti", "per_nm2": 22.5, "shortest_and_mean_A": [2.74, 3.23]}], "the_film_is_reconstructed_here": "Its atoms under the outermost cations lie up to 0.7 Å from the bulk's sites.", "Bader_charge_of_the_electrode's_nearer_half_e_per_nm2": 5.64, "outermost_non-metals'_mean_Bader_charges_e": {"O": -1.42}, "search": "PET-MAD relaxed 192 structures, and DFT tried 4. In J/m² over the chosen one they had 0.04, 0.00, 0.00, 0.06 in r²SCAN+rVV10, roughly, and -0.00, 0.00, 0.04, 0.44 on PET-MAD."}}, "r²SCAN+rVV10_structure": {"formula": "O48Zr24Ti40N30", "cell_A": [[5.269, 0.0, 0.0], [0.0, 15.177, 0.0], [-1.531, -7.646, 19.832]], "only_these_atoms_are_printed": "those from 0.7 Å inside the outermost cations' planes to 3.7 Å outside", "atoms_x_y_z_A": "Ti 0.77 4.54 -2.82; Ti 3.41 3.04 -2.79; Ti 3.31 6.07 -2.77; Ti 0.65 7.57 -2.73; Ti 3.40 12.15 -2.73; Ti 0.78 10.55 -2.72; Ti 0.66 1.54 -2.70; Ti 3.29 9.10 -2.69; Ti 3.40 0.02 -2.64; Ti 0.75 13.65 -2.64; O 4.26 4.56 -1.60; O 1.59 3.14 -1.56; O 4.12 7.54 -1.49; O 1.55 6.06 -1.43; O 1.48 8.97 -1.40; O 4.24 1.62 -1.38; Zr 5.23 15.09 -0.06; Zr 2.55 7.59 -0.05; Zr 5.25 10.11 0.00; Zr 2.71 2.41 0.02; Zr 2.57 12.68 0.02; Zr 0.10 5.01 0.06; Zr 4.98 2.30 7.39; Zr 2.37 5.22 7.39; Zr 2.38 0.03 7.40; Zr 5.02 7.44 7.40; Zr 4.86 12.57 7.45; Zr 2.22 10.08 7.45; O 0.80 5.87 8.71; O 3.44 1.59 8.72; O 1.11 11.91 8.77; O 3.74 10.71 8.78; O 3.50 4.38 8.90; O 0.86 3.06 8.91; Ti 1.79 7.53 9.88; Ti 4.41 15.09 9.89; Ti 4.48 9.07 10.02; Ti 4.44 5.99 10.02; Ti 1.84 13.54 10.02; Ti 1.82 1.46 10.03; Ti 4.36 3.02 10.13; Ti 1.73 4.44 10.13; Ti 1.92 10.59 10.13; Ti 4.55 12.03 10.13"}}, "notes_on_the_results": {"doubts": ["The film is too thin to have a bulk-like middle, so no barrier or field is given, and its polarisation is rough.", "In this stack, the film didn't keep its starting state throughout. Its middle distorted out of its phase, and lies 0.25 Å (rms) from the nearest, the tetragonal one."]}, "run_times": ["r²SCAN+rVV10 relaxation of the film's bulk crystal in VASP (12 atoms): 608 s on 32 vCPUs (AMD EPYC).", "r²SCAN+rVV10, PBEsol, LDA, RPBE, TASK band edges of the film's bulk crystal in VASP (12 atoms): 92 s on 32 vCPUs (AMD EPYC).", "HSE06 band edges of the film's bulk crystal in VASP (12 atoms): 2,387 s on 32 vCPUs (AMD EPYC).", "r²SCAN+rVV10 Berry phases and PBEsol optical permittivity of the film's bulk crystal in VASP (12 atoms): 736 s on 32 vCPUs (AMD EPYC).", "r²SCAN+rVV10 relaxation of an electrode's bulk crystal in VASP (8 atoms): 752 s on 16 vCPUs (AMD EPYC).", "search for an interface's structure with the learned potential PET-MAD, 2 runs (142 atoms): 797 to 816 s each on 32 vCPUs (AMD EPYC).", "first relaxation of a capacitor with the learned potential PET-MAD, 8 runs (142 to 178 atoms): 15 to 28 s each on 8 vCPUs (AMD EPYC, Intel Xeon).", "r²SCAN+rVV10 relaxation of a capacitor in VASP, with steps from PET-MAD, 9 runs (142 to 178 atoms): 1,656 to 4,736 s each on 32 vCPUs (AMD EPYC, Intel Xeon).", "r²SCAN+rVV10 single point of a capacitor in VASP, with Bader charges by critic2 (142 atoms): 773 s on 32 vCPUs (AMD EPYC).", "PBEsol, LDA, RPBE single points of a capacitor in VASP (142 atoms): 990 s on 32 vCPUs (AMD EPYC).", "PBEsol single point of a capacitor in VASP (142 atoms): 1,107 s on 32 vCPUs (AMD EPYC).", "r²SCAN+rVV10 single point of a capacitor with spin in VASP (142 atoms): 1,721 s on 32 vCPUs (Intel Xeon).", "TASK single point of a capacitor in VASP (142 atoms): 682 s on 32 vCPUs (Intel Xeon).", "r²SCAN+rVV10 band edges and Berry phase of a crystal that repeats the film's middle in VASP (12 atoms): 79 s on 32 vCPUs (AMD EPYC)."]}